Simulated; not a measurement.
{"reaction": "[Hf(OH)₄(H₂O)₂] + H₄SiO₄ ⇌ [Hf(H₃SiO₄)(OH)₃(H₂O)₂] + H₂O", "what": "Exchange of hydroxide, oxide or water for H₄SiO₄, to give Hf(IV) with 1 × silicate, at a net charge of 0", "ligand": {"name": "silicate", "as_a_neutral_molecule": "H₄SiO₄", "SMILES_without_its_movable_protons,_and_with_its_donors_numbered": "[O-:1][Si]([O-:2])([O-:3])[O-:4]"}, "about": "An equilibrium in water at 25 °C and infinite dilution, of the sort that decides what wet etches, cleans and polishes dissolve and keep in solution. A complex here has one central atom, and is given in its lowest form found, with whatever number of bound waters that has. Ions and ligands are crossed to fill series, so many of these species would really precipitate, polymerise or react further, or form too slowly to be seen, and none of that is considered.", "series": ["Exchange of hydroxide, oxide or water for H₄SiO₄, to give M(IV) with 1 × silicate, at a net charge of 0", "Exchange of hydroxide, oxide or water for L, with a charge of 0, to give Hf(IV) with 1 × L, at a net charge of 0", "Exchange of hydroxide, oxide or water for H₄SiO₄, to give Hf(IV) with n × silicate, at a net charge of 0", "Exchange of hydroxide, oxide or water for H₄SiO₄, to give Hf(IV) with 1 × silicate, at a net charge of q"], "method": {"solvent": "There are two models of the water, both inside a continuum. The fuller one gives each solute 12 explicit outer waters, beyond any that are bound to its centre. The other has no outer waters. The continuum has no hydrogen bonds, and hydrates small or highly charged ions too weakly, so without outer waters a reaction that neutralises charge is often too favourable by many powers of ten.", "structures": "The learned potential OrbMol-v2, with a cheap continuum and corrections from DFT, searched the number of bound waters, the donors, the protons' places, the shape and the conformation. The lowest forms were then relaxed in B3LYP-D4 by PySCF, in C-PCM water with SMD's radii, with def2-SVP on H to F, def2-TZVP on heavier atoms (less the main groups' f functions), and diffuse functions on N, chalcogens and halogens. They were ranked by their free energy in ωB97M-V, the main method, less 8 kJ/mol for each bound water, which is our estimate of its gain from outer waters. The lowest was given outer waters, as were any close second and any likely form with one or two more bound waters, which may last only among outer ones. The lowest of those was then taken, by that method and the potential's vibrations, or by DFT's own where those were in doubt. It's used in every method. The model with no outer waters uses the form from which that cluster was begun, which needn't be its own lowest. Except under its clusters, a species is described below as it is with no outer waters.", "outer_waters": "The learned potential searched about 250 arrangements of the outer waters on that form, and B3LYP-D4 relaxed the whole of the likeliest cluster in which the solute keeps its protons and ligands. Its vibrations are from one-sided differences of DFT's forces, less the potential's estimate of their anharmonic error. A solute X has the chemical potential of X(H₂O)₁₂, less that of (H₂O)₁₂ at a twelfth of the liquid's concentration. One minimum so stands for the liquid's many arrangements. Bound waters may come off as it relaxes, which leaves more than 12 outer ones, and those further ones are subtracted at water's own chemical potential. The solute's conformation isn't searched again among the waters, so it may keep an inner hydrogen bond that they would really open. A free ligand, or an ion with only water's ligands, usually has the mean of two or three independent searches. Any CCSD(T) value with outer waters is ωB97M-V's, plus what CCSD(T) changes in the reaction without them, in which each proton is for this counted as H₃O⁺ less H₂O. There is none if a species has another form among the waters.", "free_energies": "All methods share the terms for nuclear motion: a rigid rotor with B3LYP-D4's unscaled harmonic vibrations, from differences of its forces, with Grimme's free-rotor entropy for modes under about 100 cm⁻¹. Small imaginary wavenumbers, which waters' nearly free turns often give, count as real. The terms include the spin's multiplicity and the symmetry number, which for a complex and its clusters is that of its donors on the nearest ideal polyhedron, halved if it's chiral and its ligand isn't. A linear complex has the whole molecule's, if that is larger. Other forms, conformers and orbital degeneracy aren't counted. Solutes are at 1 mol/L, and water is the pure liquid.", "stand_ins": "So it searched again, with a closed-shell element standing in for the centre, for the outer waters of [Hf(OH)₄(H₂O)₂], and for the outer waters of [Hf(H₃SiO₄)(OH)₃(H₂O)₂]. DFT relaxed both results with the real element, and the second was taken if it was clearly lower or a new form.", "energies": "Final energies are single points by PySCF, in the def2-TZVPD basis with density fitting, in SMD's continuum of water at 25 °C, with SMD18's radii for Br and I and at least 2 Å for each metal. Elements past Kr have def2's scalar-relativistic core potentials, and there is no other relativity, no spin–orbit coupling and no counterpoise correction. The second continuum is C-PCM, with 1.2 times the van der Waals radii (1.32 Å for H, and at least 2.4 Å for metals) and no surface tensions. The values in a vacuum are on the same structures. There most ions with two or more negative charges don't bind their last electrons, which only the basis holds in. CCSD(T) is a composite estimate of its basis limit in a vacuum, with ωB97M-V's solvation energy added: Hartree–Fock in quadruple zeta, MP2's correlation extrapolated from triple and quadruple zeta (both by PySCF), and Psi4's DLPNO-CCSD(T) less its local MP2 in triple zeta, with its normal cut-offs, but for a tight one on pairs and looser ones on triples. The bases are jun-cc-pV(n+d)Z for H, B to F and Al to Cl, cc-pwCVnZ for the d block, and aug-cc-pwCVnZ less its highest diffuse shell for the heavier p block, with core potentials from Cu on. The d block's outer cores and the heavier p block's d shells are correlated, and other cores are frozen. On 14 small reactions of ours, the local approximation was 0.014 eV (0.6% of their mean size) from canonical CCSD(T) on average, and at most 0.04 eV (3%), and bound every complex a little too weakly.", "water": "With outer waters, a water molecule's chemical potential is the step from (H₂O)₁₂ to (H₂O)₁₃, by the means of about 16 searches of each. Without them, it's that of one molecule in the continuum, at 55.34 mol/L.", "properties": "Charges, spins and Wiberg's bond orders are of ωB97M-V's orbitals in SMD, in intrinsic atomic orbitals that are built on the free atoms' Hartree–Fock orbitals. The frontier levels are that calculation's too, where the lowest empty one is often a diffuse state, and the dipole is about the centre of mass.", "tests": "Of 464 species that were searched again with twice the starts, 13 came out over 14 kJ/mol lower with outer waters, which is 2.5 powers of ten in a constant, and 13 as much higher. The largest fall was 25 kJ/mol. Of 925 searches of outer waters on ions that had several, 1 ended over 25 kJ/mol above their middle one, or the lower of two. Such a stray is left out, but wouldn't be noticed in a complex with a ligand, which nearly always has only one. In 189 reactions with no outer waters, ωB97M-V/def2-QZVPPD was 2.9 kJ/mol from the main method on average (4.2% of their free energies' mean size). In 189 reactions with no outer waters, ωB97M-V by Psi4 was 0.9 kJ/mol from the main method on average (1.3% of their free energies' mean size).", "runs": "The runs below include those on rival forms, whose warnings needn't apply to the forms that are used."}, "results": [{"model": "with 12 outer waters", "equation": "[Hf(OH)₄(H₂O)₂] + H₄SiO₄ ⇌ [Hf(H₃SiO₄)(OH)₃(H₂O)₂] + H₂O", "known_error": "We found too few measured constants of this sort to check it. As a rough guide, this is the check of our binding constants. Against 553 binding constants that were measured, or follow from measured constants, ωB97M-V's values with 12 outer waters were 2.5 powers of ten off on average (50% of their mean size), with a mean error of +1.8.", "scatter": "Independent searches of one solute's outer waters scatter by about 6 kJ/mol, which here is a standard deviation of about 1.3 in the value.", "log₁₀ K of exchange": {"ωB97M-V": 4.1, "PBE0-D3(BJ)": 4.0, "r²SCAN-D4": 3.4, "CCSD(T)": 4.0}, "agreement": "The 4 methods agree in sign, and span 0.7, or 17% of ωB97M-V's value. They share the structures and the model of the water, whose errors aren't in that spread."}, {"model": "with no outer waters", "equation": "[Hf(OH)₄(H₂O)₂] + H₄SiO₄ ⇌ [Hf(H₃SiO₄)(OH)₃(H₂O)₂] + H₂O", "known_error": "We found too few measured constants of this sort to check it. As a rough guide, this is the check of our binding constants. Against 553 binding constants that were measured, or follow from measured constants, ωB97M-V's values with no outer waters were 9.3 powers of ten off on average (185% of their mean size), with a mean error of +9.3.", "log₁₀ K of exchange": {"ωB97M-V": 4.2, "PBE0-D3(BJ)": 4.4, "r²SCAN-D4": 4.1, "LC-ωPBE-D3(BJ)": 4.4, "CCSD(T)": 4.1}, "agreement": "The 5 methods agree in sign, and span 0.3, or 7% of ωB97M-V's value. They share the structures and the model of the water, whose errors aren't in that spread.", "in_another_continuum": {"ωB97M-V in C-PCM": 5.6}}], "free_energy's_parts_kJ_per_mol": {"ωB97M-V energy in a vacuum": -108.1, "ωB97M-V SMD solvation": 52.9, "B3LYP-D4 nuclear motion, with spin and symmetry": 31.3, "total with no outer waters": -23.9, "ωB97M-V change to the model with outer waters": 0.6, "total with 12 outer waters": -23.3}, "species": [{"species": "[Hf(OH)₄(H₂O)₂]", "spin": "singlet", "coordination_number": 6, "shape": "distorted octahedral", "opposite_each_other": ["H₂O and OH", "H₂O and OH", "OH and OH"], "bonds_to_the_centre": [{"donor": "OH", "B3LYP-D4_lengths_Å": [2.021, 2.024, 2.038, 2.04], "ωB97M-V_bond_orders": [0.82, 0.81, 0.76, 0.76]}, {"donor": "H₂O", "B3LYP-D4_lengths_Å": [2.356, 2.368], "ωB97M-V_bond_orders": [0.29, 0.28]}], "ωB97M-V_charges_e": {"Hf": 1.69, "H₂O, on average": 0.17, "OH, on average": -0.51}, "most_positive_proton": {"on": "O", "ωB97M-V_charge_e": 0.435, "B3LYP-D4_bond_length_Å": 0.971}, "ωB97M-V_levels_eV": {"highest filled": -10.552, "lowest empty": 0.599}, "ωB97M-V_dipole_D": 15.72, "ωB97M-V_SMD_solvation_energy_kJ_per_mol": -217.2, "CCSD_T1_diagnostic": 0.015, "B3LYP-D4_zero_point_energy_kJ_per_mol": 253.5, "symmetry_number": 2, "searched": {"relaxations by the learned potential": 264, "constitutions ranked by DFT": 9, "forms that DFT began to relax": 6}, "other_forms": [{"form": "[Hf(OH)₄(H₂O)]", "spin": "singlet", "shape": "trigonal bipyramidal", "donors": {"OH": 4, "H₂O": 1}, "free_energy_above_it_with_no_outer_waters_kJ_per_mol": {"ωB97M-V": 10.7, "PBE0-D3(BJ)": 4.7, "r²SCAN-D4": 11.2, "LC-ωPBE-D3(BJ)": 7.1}}], "its_clusters_with_outer_waters": [{"hydrogen_bonds_given_to_the_outer_waters": 7, "hydrogen_bonds_taken_from_them": 5, "ωB97M-V_charge_on_them_e": 0.03, "B3LYP-D4_bonds_to_the_centre_Å": {"OH": [1.998, 2.036, 2.067, 2.097], "H₂O": [2.283, 2.369]}, "ωB97M-V_chemical_potential_less_that_with_no_outer_waters_kJ_per_mol": -18.2}, {"hydrogen_bonds_given_to_the_outer_waters": 8, "hydrogen_bonds_taken_from_them": 5, "ωB97M-V_charge_on_them_e": 0.0, "B3LYP-D4_bonds_to_the_centre_Å": {"OH": [2.013, 2.021, 2.071, 2.114], "H₂O": [2.293, 2.334]}, "ωB97M-V_chemical_potential_less_that_with_no_outer_waters_kJ_per_mol": -17.4}, {"hydrogen_bonds_given_to_the_outer_waters": 6, "hydrogen_bonds_taken_from_them": 4, "ωB97M-V_charge_on_them_e": 0.13, "B3LYP-D4_bonds_to_the_centre_Å": {"OH": [2.0, 2.057, 2.061, 2.087], "H₂O": [2.28, 2.326]}, "ωB97M-V_chemical_potential_less_that_with_no_outer_waters_kJ_per_mol": -18.5}]}, {"species": "H₄SiO₄", "spin": "singlet", "the_ligands'_movable_protons_are_on": {"O": 4}, "most_positive_proton": {"on": "O", "ωB97M-V_charge_e": 0.428, "B3LYP-D4_bond_length_Å": 0.969}, "ωB97M-V_most_negative_donor's_charge_e": -0.92, "ωB97M-V_levels_eV": {"highest filled": -11.719, "lowest empty": 0.585}, "ωB97M-V_dipole_D": 0.04, "ωB97M-V_SMD_solvation_energy_kJ_per_mol": -61.8, "CCSD_T1_diagnostic": 0.011, "B3LYP-D4_zero_point_energy_kJ_per_mol": 146.7, "symmetry_number": 2, "searched": {"relaxations by the learned potential": 176, "constitutions ranked by DFT": 1, "forms that DFT began to relax": 5}, "its_clusters_with_outer_waters": [{"hydrogen_bonds_given_to_the_outer_waters": 4, "hydrogen_bonds_taken_from_them": 5, "ωB97M-V_charge_on_them_e": 0.13, "ωB97M-V_chemical_potential_less_that_with_no_outer_waters_kJ_per_mol": 3.9}, {"hydrogen_bonds_given_to_the_outer_waters": 4, "hydrogen_bonds_taken_from_them": 5, "ωB97M-V_charge_on_them_e": 0.13, "ωB97M-V_chemical_potential_less_that_with_no_outer_waters_kJ_per_mol": 3.7}, {"hydrogen_bonds_given_to_the_outer_waters": 4, "hydrogen_bonds_taken_from_them": 5, "ωB97M-V_charge_on_them_e": 0.12, "ωB97M-V_chemical_potential_less_that_with_no_outer_waters_kJ_per_mol": 6.5}]}, {"species": "[Hf(H₃SiO₄)(OH)₃(H₂O)₂]", "spin": "singlet", "coordination_number": 6, "shape": "distorted octahedral", "opposite_each_other": ["H₂O and OH", "H₂O and OH", "O of H₃SiO₄ and OH"], "bonds_to_the_centre": [{"donor": "O of H₃SiO₄", "B3LYP-D4_lengths_Å": [2.08], "ωB97M-V_bond_orders": [0.63]}, {"donor": "OH", "B3LYP-D4_lengths_Å": [2.008, 2.012, 2.045], "ωB97M-V_bond_orders": [0.84, 0.84, 0.74]}, {"donor": "H₂O", "B3LYP-D4_lengths_Å": [2.317, 2.356], "ωB97M-V_bond_orders": [0.31, 0.29]}], "ωB97M-V_charges_e": {"Hf": 1.71, "H₃SiO₄": -0.61, "OH, on average": -0.47, "H₂O, on average": 0.16}, "the_ligands'_movable_protons_are_on": {"O": 3}, "most_positive_proton": {"on": "O", "ωB97M-V_charge_e": 0.44, "B3LYP-D4_bond_length_Å": 0.971}, "ωB97M-V_levels_eV": {"highest filled": -10.729, "lowest empty": 0.516}, "ωB97M-V_dipole_D": 15.29, "ωB97M-V_SMD_solvation_energy_kJ_per_mol": -195.3, "CCSD_T1_diagnostic": 0.0139, "B3LYP-D4_zero_point_energy_kJ_per_mol": 349.5, "symmetry_number": 1, "searched": {"relaxations by the learned potential": 660, "constitutions ranked by DFT": 66, "forms that DFT began to relax": 13}, "other_forms": [{"form": "[Hf(H₃SiO₄)(OH)₃(H₂O)]", "spin": "singlet", "shape": "trigonal bipyramidal", "donors": {"O of H₃SiO₄": 1, "H₂O": 1, "OH": 3}, "the_ligands'_movable_protons_are_on": {"O": 3}, "free_energy_above_it_with_no_outer_waters_kJ_per_mol": {"ωB97M-V": 11.7, "PBE0-D3(BJ)": 4.9, "r²SCAN-D4": 11.8, "LC-ωPBE-D3(BJ)": 7.3}}, {"form": "[Hf(H₃SiO₄)(OH)₃(H₂O)₃]", "spin": "singlet", "shape": "pentagonal bipyramidal", "donors": {"O of H₃SiO₄": 1, "OH": 3, "H₂O": 3}, "the_ligands'_movable_protons_are_on": {"O": 3}, "free_energy_above_it_with_no_outer_waters_kJ_per_mol": {"ωB97M-V": 29.6, "PBE0-D3(BJ)": 36.9, "r²SCAN-D4": 29.5, "LC-ωPBE-D3(BJ)": 36.8}}], "B3LYP-D4_harmonic_wavenumbers_cm⁻¹": "48 56 74 99 109 125 137 146 155 162 172 177 185 208 211 226 242 247 257 268 299 310 317 329 349 363 389 391 404 467 495 528 530 536 544 585 702 742 786 807 847 885 920 991 1124 1565 1589 3336 3462 3749 3804 3808 3813 3824 3829 3840 3863", "B3LYP-D4_atoms_Å": "Hf 0.000 0.000 0.000; O 0.446 1.380 1.491; Si 0.281 1.328 3.084; O 0.371 2.767 3.867; O -1.190 0.735 3.507; O 1.503 0.318 3.593; O -0.937 1.252 -1.260; O 0.208 -1.587 -1.219; O -1.572 -0.612 1.156; O 1.381 -1.320 1.379; O 2.065 0.681 -0.802; H 1.225 3.222 3.898; H -1.538 0.155 2.782; H 1.529 0.041 4.522; H -0.986 1.153 -2.221; H 0.738 -2.393 -1.190; H -1.922 -1.513 1.103; H 2.185 -1.700 0.990; H 1.645 -0.897 2.229; H 2.619 0.022 -1.252; H 2.648 1.148 -0.181", "forms_compared_with_outer_waters": {"about": "Each is from its own search, and as DFT left it. Their free energies are by ωB97M-V and the learned potential's vibrations, and are unsure by about 10 kJ/mol. ", "forms": [{"form": "[Hf(H₃SiO₄)(OH)₃(H₂O)₂]", "spin": "singlet", "shape": "octahedral", "donors": {"O of H₃SiO₄": 1, "OH": 3, "H₂O": 2}, "the_ligands'_movable_protons_are_on": {"O": 3}, "free_energy_kJ_per_mol": 0}, {"form": "[Hf(H₃SiO₄)(OH)₃(H₂O)₃]", "spin": "singlet", "shape": "capped octahedral", "donors": {"O of H₃SiO₄": 1, "OH": 3, "H₂O": 3}, "the_ligands'_movable_protons_are_on": {"O": 3}, "free_energy_kJ_per_mol": 16}]}, "its_clusters_with_outer_waters": [{"hydrogen_bonds_given_to_the_outer_waters": 8, "hydrogen_bonds_taken_from_them": 7, "ωB97M-V_charge_on_them_e": 0.18, "B3LYP-D4_bonds_to_the_centre_Å": {"O of H₃SiO₄": [2.046], "OH": [2.005, 2.041, 2.092], "H₂O": [2.313, 2.333]}, "ωB97M-V_chemical_potential_less_that_with_no_outer_waters_kJ_per_mol": -21.8}], "the_first_cluster's_B3LYP-D4_atoms_Å": "Hf 0.000 0.000 0.000; O -0.073 1.337 1.548; Si 0.248 1.713 3.078; O 0.630 3.289 3.286; O -1.006 1.433 4.086; O 1.553 0.761 3.508; O -0.840 1.121 -1.435; O 0.639 -1.493 -1.318; O -1.592 -1.079 0.683; O 1.451 -1.050 1.463; O 2.015 1.074 -0.478; H 1.300 3.676 2.662; H -1.611 0.691 3.801; H 1.460 0.171 4.309; H -0.645 2.062 -1.558; H 0.827 -2.391 -0.972; H -2.226 -1.478 0.044; H 2.297 -1.429 1.102; H 1.661 -0.482 2.243; H 2.553 0.564 -1.133; H 2.603 1.221 0.310; O -3.279 -2.148 -1.267; H -2.606 -2.157 -1.993; H -3.494 -3.080 -1.112; O 3.095 -0.843 -2.042; H 2.146 -1.156 -1.958; H 3.338 -0.902 -2.977; O 3.547 -2.235 0.289; H 4.438 -2.269 0.668; H 3.628 -1.780 -0.581; O 3.541 1.583 1.721; H 4.447 1.242 1.773; H 3.064 1.220 2.500; O -0.250 -3.142 2.029; H -0.905 -2.587 1.543; H 0.513 -2.523 2.032; O 2.487 4.182 1.528; H 3.033 3.368 1.565; H 2.041 4.128 0.651; O -1.282 -1.977 -3.139; H -0.532 -1.805 -2.502; H -1.060 -2.813 -3.574; O -0.910 -2.498 4.587; H -1.228 -3.239 5.125; H -0.670 -2.882 3.704; O 1.371 -4.038 -0.208; H 2.204 -3.595 0.053; H 0.780 -3.920 0.564; O 1.198 3.718 -0.908; H 1.605 4.115 -1.692; H 1.494 2.781 -0.911; O 1.145 -0.922 5.534; H 1.903 -1.491 5.737; H 0.434 -1.536 5.224; O -2.512 -0.615 3.231; H -2.217 -0.784 2.299; H -2.091 -1.328 3.758"}], "run_times": ["a search by a learned potential (OrbMol-v2, with a cheap continuum), with single points by B3LYP-D4 in C-PCM water in PySCF, 3 runs (3 to 18 atoms): 18 to 164 s each on 8 vCPUs (AMD EPYC).", "relaxation of the likeliest forms by B3LYP-D4 in C-PCM water, in PySCF, 4 runs (18 to 24 atoms): 190 to 818 s each on 8 vCPUs (AMD EPYC, Intel Xeon).", "a search by a learned potential (OrbMol-v2, with a cheap continuum), with single points and forces by B3LYP-D4 in C-PCM water in PySCF (21 atoms): 214 s on 8 vCPUs (AMD EPYC).", "relaxation of the likeliest forms by B3LYP-D4 in C-PCM water, in PySCF, 2 runs (3 to 9 atoms): 17 to 154 s each on 4 vCPUs (AMD EPYC).", "vibrations by B3LYP-D4 in C-PCM water, in PySCF, 3 runs (3 to 12 atoms): 5 to 464 s each on 4 vCPUs (AMD EPYC).", "def2-TZVPD single points in PySCF, in four functionals in SMD water, and in ωB97M-V also in C-PCM and a vacuum, 13 runs (3 to 24 atoms): 11 to 923 s each on 4 vCPUs (AMD EPYC).", "vibrations by B3LYP-D4 in C-PCM water, in PySCF, 4 runs (15 to 24 atoms): 211 to 805 s each on 16 vCPUs (AMD EPYC).", "a search for forms with more bound waters by a learned potential (OrbMol-v2, with a cheap continuum), with single points by B3LYP-D4 in C-PCM water in PySCF, 2 runs (21 to 27 atoms): 96 to 132 s each on 8 vCPUs (AMD EPYC).", "a search of outer waters by a learned potential (OrbMol-v2, with a cheap continuum), 8 runs (45 to 60 atoms): 575 to 1,345 s each on 32 vCPUs (AMD EPYC, Intel Xeon).", "relaxation with outer waters by B3LYP-D4 in C-PCM water, in PySCF, 11 runs (45 to 57 atoms): 342 to 1,146 s each on 16 vCPUs (AMD EPYC, Intel Xeon).", "a search of outer waters by a learned potential (OrbMol-v2, with a cheap continuum), with a closed-shell stand-in for the centre, 5 runs (51 to 60 atoms): 645 to 2,027 s each on 32 vCPUs (AMD EPYC, Intel Xeon).", "vibrations with outer waters by B3LYP-D4 in C-PCM water, in PySCF, 12 runs (45 to 57 atoms): 1,294 to 2,496 s each on 32 vCPUs (AMD EPYC, Intel Xeon).", "def2-TZVPD single points in PySCF, in three functionals in SMD water, 6 runs (45 to 51 atoms): 561 to 1,152 s each on 16 vCPUs (AMD EPYC, Intel Xeon).", "a search by a learned potential (OrbMol-v2, with a cheap continuum), with single points by B3LYP-D4 in C-PCM water in PySCF (27 atoms): 299 s on 16 vCPUs (Intel Xeon).", "a search by a learned potential (OrbMol-v2, with a cheap continuum), with single points and forces by B3LYP-D4 in C-PCM water in PySCF, 2 runs (27 atoms): 408 to 619 s each on 16 vCPUs (AMD EPYC, Intel Xeon).", "def2-TZVPD single points in PySCF, in three functionals in SMD water, 2 runs (57 to 60 atoms): 801 to 905 s each on 32 vCPUs (AMD EPYC).", "relaxation with outer waters by B3LYP-D4 in C-PCM water, in PySCF, 2 runs (60 atoms): 794 to 822 s each on 32 vCPUs (AMD EPYC, Intel Xeon)."]}